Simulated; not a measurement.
{"formula": "C6H6CoNO3P", "space_group": "P-1", "property": "magnetic ground state among collinear orders", "method": {"name": "r²SCAN+rVV10", "program": "dft", "known_error": "On insulators without a U in our tests, it told rightly whether a magnet has a net moment or is an antiferromagnet in 124 of 135, missed measured ordered moments by 0.4 μB on average, and gave an order to 9 of 22 that really have none. Its competing phases and elements may have used one too. Put on one zero, their energies agreed within 0.13 meV per atom in nine of ten, but about one magnetic run in fifty ended in another state."}, "notes": ["The moments are spins alone, and a site's is that within a sphere whose radius is about 0.4 of its atom's shortest bond.", "A label such as O1 counts that element's sites, in the structure's order.", "Without a U, the gap in r²SCAN+rVV10 of a compound with moments on an open d shell can be several times too narrow."], "caution": "Some of these results are doubtful; see the notes after them.", "values": {"magnetic_order": "antiferromagnetic", "kind_of_order_is_decided_in_this_method": true, "net_moment_μB_per_formula_unit": 0.0, "site_moments_μB": {"N": [0.03, -0.03], "Co": [2.44, -2.44], "O1": [0.05, -0.05], "O2": [0.03, -0.03], "O3": [0.05, -0.05]}, "list_of_orders": [{"order": "spins opposed in all of the Co–Co pairs at 3.68 Å, all at 4.18 Å, none at 6.94 Å and none at 7.67 Å", "energy_meV_per_magnetic_atom": -3.9}, {"order": "the ground state's order (spins opposed in all of the Co–Co pairs at 3.68 Å, all at 4.18 Å, all at 6.94 Å and all at 7.67 Å)", "energy_meV_per_magnetic_atom": -3.9}, {"order": "spins opposed in all of the Co–Co pairs at 3.68 Å, all at 4.18 Å, all at 6.94 Å and none at 7.67 Å", "energy_meV_per_magnetic_atom": -3.9}, {"order": "spins opposed in all of the Co–Co pairs at 3.68 Å, all at 4.18 Å, none at 6.94 Å and all at 7.67 Å", "energy_meV_per_magnetic_atom": -3.8}, {"order": "parallel spins", "energy_meV_per_magnetic_atom": 0}]}, "structure": {"cell": {"a": 5.015, "b": 8.492, "c": 8.586, "alpha": 75.67, "beta": 86.26, "gamma": 84.32}, "sites": [["N", "2i", 0.1079, 0.3551, 0.2767], ["H", "2i", 0.2056, 0.6949, 0.5545], ["H", "2i", 0.194, 0.0951, 0.9861], ["H", "2i", 0.2023, 0.712, 0.0118], ["H", "2i", 0.4048, 0.4255, 0.1051], ["H", "2i", 0.4315, 0.4133, 0.6301], ["H", "2i", 0.4844, 0.1605, 0.868], ["Co", "2i", 0.2848, 0.1287, 0.3442], ["C", "2i", 0.1217, 0.6006, 0.6493], ["C", "2i", 0.1074, 0.6268, 0.1105], ["C", "2i", 0.1339, 0.3269, 0.8161], ["C", "2i", 0.2197, 0.468, 0.1599], ["C", "2i", 0.2463, 0.4446, 0.692], ["C", "2i", 0.2668, 0.1584, 0.8664], ["P", "2i", 0.2188, 0.037, 0.725], ["O", "2i", 0.0823, 0.9743, 0.2799], ["O", "2i", 0.3438, 0.1283, 0.5647], ["O", "2i", 0.3759, 0.8701, 0.7839]], "relaxed_in": "r²SCAN+rVV10", "starting_structure": "a measured one from the Crystallography Open Database"}, "ground_state": {"method": "r²SCAN+rVV10", "program": "dft", "energy_above_hull_meV_per_atom": 157}, "notes_on_the_results": {"notes": ["By their coarse meshes of k-points, the list's energies can be several meV off.", "Spins are opposed in all of the Co–Co pairs at 3.68 Å and in all at 4.18 Å. The spins form alternating (001) layers, 2.6 to 5.7 Å apart.", "This is the lowest state found from 17 collinear starts. The list's distances and energies, per Co, are from rougher runs with fewer k-points, on the structure relaxed from parallel spins. With the two compared states relaxed and with the full k-points, this state lies 3.9 meV per Co below parallel spins. The list leaves out further states, from −3.7 up."]}}